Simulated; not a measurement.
{"formula": "BaPtSi", "space_group": "P2_13", "property": "surface energy and work function", "of": {"face": "(1 0 0)", "termination": "Pt, with Ba at 0.28 Å beneath it as cut"}, "method": {"name": "r²SCAN on a slab", "program": "dft", "known_error": "In our r²SCAN tests, work functions were 0.2 eV too low on average and up to 0.7 (37 faces of 16 crystals), and five elements' mean surface energies within 21% of measurement; compounds' are untested."}, "notes": ["The surface stress is rough: in our test on one face of a metal, it went from 0.8 to 1.9 N/m with the mesh and the thickness.", "The slab is bare and stoichiometric. A learned potential (PET-OMat) chose its cut and starting positions, from which r²SCAN relaxed it. A reconstruction may have been missed, and no other thickness was tried.", "The values leave out spin–orbit coupling."], "structure": {"cell": {"a": 6.677}, "sites": [["Ba", "4a", 0.3634, 0.3634, 0.3634], ["Pt", "4a", 0.0944, 0.0944, 0.0944], ["Si", "4a", 0.6528, 0.6528, 0.6528]], "relaxed_in": "r²SCAN", "starting_structure": "a calculated one from the Materials Project", "slab": {"atoms": 24, "thickness_A": 13.4, "surface_cell": {"a": 6.68, "b": 6.68, "gamma": 90.0}}}, "values": {"surface_energy_J_per_m2": 1.05, "work_function_eV": 2.89, "tensile_surface_stress_averaged_over_directions_N_per_m": 0.1, "outer_atoms_move_out_from_slab_middle_A": {"Pt": -0.31}}, "ground_state": {"method": "r²SCAN", "program": "dft", "energy_above_hull_meV_per_atom": 0, "magnetic_order": "none"}, "notes_on_the_results": {"notes": ["The cut breaks 9.0 Ba–Pt (3.44 Å), 9.0 Ba–Si (3.35 to 3.53 Å) and 4.5 Pt–Si (2.39 Å) bonds per nm², for the two new faces together.", "Another cut of this face gives 1.08 J/m²."]}, "run_times": {"this_property": ["The learned potential PET-OMat, first guess at the structure, which DFT may not use (12 atoms): 10 s on 4 vCPUs (AMD EPYC).", "The learned potential PET-OMat, screening and relaxations of candidate slabs, 3 runs (at most 112 atoms): from 58 s (1 face) to 3.8 min (8 faces) on 16 vCPUs (AMD EPYC), summing to 6.3 min.", "r²SCAN relaxation in a fixed cell, 5 runs (cell with vacuum): from 33 s (36 atoms, 16 k-points, 5 steps) to 3.7 min (72 atoms, 12 k-points, 6 steps) on 16 vCPUs (AMD EPYC), summing to 7.0 min.", "r²SCAN single point, 8 runs: from 29 s (12 atoms, 810 k-points) to 3.2 min (72 atoms, 24 k-points, cell with vacuum) on 16 vCPUs (AMD EPYC), summing to 9.4 min.", "r²SCAN single point (12 atoms, 612 k-points): 3.8 min on 4 vCPUs (AMD EPYC).", "Together these used 6.3 vCPU-hours.", "These runs were for 5 cuts of its faces together."]}}